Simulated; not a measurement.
{"material": "amorphous As₂₆Se₇₄", "family": "selector and phase-change alloys", "design": {"base": "Se", "second": "As", "second_percent": 26, "third": null, "third_percent": 0, "fourth": null, "fourth_percent": 0}, "nominal_atomic_percent": {"As": 26.0, "Se": 74.0}, "method": "One cell of this glass, which learned potentials quenched from the melt and DFT then relaxed. One cell's values scatter about the glass's. The melts were cooled under a load, which was chosen to bring six trial glasses near their measured densities. So fast a quench leaves more disorder than a real glass has, and the composition may really crystallise or unmix. VASP then calculated the cells in r²SCAN+rVV10 at one k-point, without spin. A cell counts as relaxed if no force is over 0.15 eV/Å. A learned potential proposes how the ions follow a strain or a field, and directions in which it slides are pinned. That can leave one cell's modulus a fifth too high. The moduli are Voigt's averages, an upper bound. Neighbours are counted within 0.4 Å of the sum of their covalent radii but not across four-membered rings, and their means are over the atoms. The mean bond length averages each kind of bond's median. The formation energy is from the elements' crystals and molecules, whose runs had their own cutoff and k-meshes, with no correction. The electrons' responses are plain r²SCAN's. The spectrum is of independent electrons on a finer mesh, with the empty bands raised by HSE06's shift. Tauc's line is fitted where α is 100,000 to 400,000 per cm. The index is at 1550 nm, from that spectrum alone. The index leaves out the defects' absorption, below the Tauc gap or under 0.25 eV in r²SCAN. A nearly gapless cell's index can be a fifth from the others'.", "check_against_measurements": {"summary": "Against measurements on chalcogenide films and glasses, this method's mean error, and its root-mean-square error in a change, were: density 3% low and 4% (32 cases, and 1 with no value); Young's modulus 14% low and 20% (32 cases); index 7% high and 11% (18 cases); dielectric constant κ 4% high and 24% (8 cases, and 2 with no value); Tauc gap 22% low and 29% (27 cases). Over amorphous materials of all sorts, they were 1% high and 2% for 50 bond lengths, and 1% high and 13% for 53 coordination numbers. Between like materials the Tauc gap did no better than predicting no change. There were too few cases to judge dielectric constant κ. No formation energy or thermal conductivity was compared.", "properties": {"density": {"bar": "met", "least_change_taken_as_resolved": "10%"}, "Young's modulus": {"bar": "missed, with an error in a change of 20%, against a bar of 13% and 44% for predicting no change", "least_change_taken_as_resolved": "22%"}, "refractive index": {"bar": "missed, with an error in a change of 11%, against a bar of 3.5% and 22% for predicting no change", "least_change_taken_as_resolved": "13%"}, "mean bond length": {"bar": "missed, with an error in a change of 2.7% among films, against a bar of 2% and 22% for predicting no change", "least_change_taken_as_resolved": "4%"}, "mean coordination number": {"bar": "missed, with an error in a change of 13% (15% among films), against a bar of 10% and 69% for predicting no change", "least_change_taken_as_resolved": "17%"}}, "failed": {"Tauc gap, between like materials": "an error in a change of 29%, against a bar of 9% and 24% for predicting no change"}}, "atoms_in_the_cell": {"As": 26, "Se": 74}, "density_g_per_cm3": 4.333, "youngs_modulus_gpa": 12.256, "mean_coordination": 2.26, "mean_bond_length_angstrom": 2.407, "formation_energy_ev_per_atom": 0.0, "static_dielectric_constant": 9.231, "refractive_index": 2.729, "tauc_gap_ev": 1.596, "bulk_modulus_gpa": 11.164, "shear_modulus_gpa": 4.653, "electronic_dielectric_constant": 7.321, "hse06_gap_between_levels_at_gamma_ev": 1.98, "failures": [], "structure_from_the_learned_potential": {"cubic_cell_side_angstrom": 14.363, "positions_angstrom": {"As": [[10.691, 8.243, 1.463], [6.07, 4.823, 0.741], [7.097, 12.259, 11.345], [3.666, 11.61, 2.567], [11.381, 4.661, 7.372], [2.566, 6.008, 7.584], [13.445, 13.035, 6.171], [10.902, 12.956, 1.771], [13.029, 2.057, 6.012], [0.944, 1.222, 2.941], [4.711, 4.286, 11.671], [12.243, 12.02, 9.777], [13.392, 7.686, 3.787], [2.838, 6.607, 1.969], [13.416, 0.782, 14.127], [13.144, 12.057, 13.208], [13.922, 8.04, 0.126], [8.184, 2.433, 5.24], [13.5, 7.481, 7.526], [8.083, 1.805, 14.358], [2.133, 7.09, 11.982], [1.994, 0.015, 8.553], [6.38, 8.619, 9.861], [5.212, 11.219, 8.4], [6.373, 3.312, 8.431], [2.479, 12.537, 5.745]], "Se": [[6.472, 5.64, 5.698], [7.262, 7.684, 2.365], [13.277, 2.944, 0.828], [8.354, 7.057, 5.737], [0.748, 8.643, 8.9], [4.633, 9.593, 6.722], [3.276, 0.5, 3.025], [10.412, 13.601, 10.204], [9.265, 12.962, 12.148], [11.43, 10.413, 8.174], [7.221, 13.382, 2.665], [11.793, 2.337, 11.691], [14.121, 8.955, 5.731], [7.654, 8.83, 4.406], [5.3, 7.623, 7.893], [6.028, 1.362, 5.054], [2.865, 7.236, 5.524], [2.115, 0.516, 6.162], [8.645, 12.26, 1.079], [3.702, 13.511, 1.153], [9.306, 4.997, 8.519], [4.269, 8.384, 2.872], [4.39, 0.166, 11.246], [6.294, 5.138, 10.015], [11.394, 9.048, 3.632], [1.616, 11.934, 11.435], [12.187, 11.104, 0.816], [9.219, 6.467, 2.053], [7.174, 4.193, 3.973], [12.144, 10.533, 11.614], [6.143, 13.901, 6.623], [2.535, 5.006, 10.849], [14.311, 13.857, 1.627], [3.431, 3.934, 6.621], [10.684, 4.188, 12.778], [0.054, 7.5, 10.86], [4.046, 2.682, 8.509], [6.811, 10.201, 12.635], [11.28, 11.947, 6.389], [0.535, 8.839, 2.208], [5.142, 6.077, 13.195], [9.236, 3.129, 1.639], [8.492, 3.482, 12.616], [11.08, 0.206, 14.352], [12.292, 0.172, 4.705], [0.503, 11.962, 4.496], [1.717, 5.842, 3.991], [12.72, 3.81, 4.349], [0.283, 5.379, 7.182], [4.104, 9.832, 1.005], [5.88, 13.71, 12.892], [4.45, 10.045, 10.354], [11.034, 2.299, 7.318], [0.785, 6.078, 13.71], [14.352, 2.814, 9.25], [4.217, 4.642, 2.256], [7.854, 0.045, 8.079], [8.897, 9.529, 13.491], [9.527, 1.587, 3.361], [13.988, 3.149, 11.555], [10.769, 7.597, 10.698], [5.876, 11.79, 3.684], [0.971, 11.04, 13.502], [14.019, 0.486, 9.032], [1.841, 12.002, 8.071], [2.203, 14.173, 11.984], [7.508, 10.381, 8.677], [1.216, 2.954, 1.269], [9.277, 7.423, 12.529], [12.298, 6.498, 0.985], [7.182, 1.525, 9.844], [9.492, 7.339, 8.76], [5.771, 2.51, 0.176], [10.818, 5.036, 5.029]]}}, "structure_relaxed_by_dft": {"cubic_cell_side_angstrom": 14.401, "positions_angstrom": {"As": [[10.641, 8.15, 1.455], [6.11, 4.894, 0.388], [7.097, 12.238, 11.425], [3.69, 11.816, 2.566], [11.314, 5.024, 7.079], [2.58, 5.877, 7.119], [13.401, 13.247, 6.439], [10.794, 12.95, 2.038], [13.084, 2.229, 5.799], [1.043, 1.434, 3.091], [4.426, 4.581, 11.519], [12.427, 11.99, 10.359], [13.32, 7.608, 3.805], [2.869, 6.771, 1.702], [13.492, 0.642, 14.4], [13.214, 11.957, 13.75], [13.781, 8.064, 0.131], [8.258, 2.448, 5.104], [13.733, 7.389, 7.627], [8.095, 1.859, 14.144], [2.184, 7.56, 12.114], [2.291, 14.297, 8.668], [6.414, 8.689, 9.804], [5.043, 11.171, 8.201], [6.187, 3.217, 8.376], [2.349, 12.078, 6.016]], "Se": [[6.321, 5.5, 5.678], [7.115, 7.621, 2.165], [13.329, 2.917, 0.845], [8.194, 6.953, 5.612], [1.284, 8.54, 8.526], [4.635, 9.383, 6.606], [3.379, 0.727, 3.193], [10.514, 13.506, 10.529], [9.213, 12.936, 12.383], [11.805, 10.432, 8.579], [7.285, 13.383, 2.87], [11.982, 2.199, 11.783], [13.874, 8.932, 5.777], [7.5, 8.7, 4.234], [5.26, 7.511, 7.944], [6.268, 1.058, 5.314], [2.77, 7.298, 5.188], [2.841, 0.034, 6.33], [8.605, 12.207, 1.231], [3.879, 13.844, 1.297], [9.316, 5.2, 8.402], [4.243, 8.55, 2.753], [4.203, 14.241, 11.339], [6.225, 5.073, 9.938], [11.244, 8.821, 3.727], [1.512, 11.653, 11.813], [12.286, 11.121, 1.399], [9.081, 6.385, 1.817], [6.836, 3.994, 3.933], [12.06, 10.52, 12.202], [7.147, 13.69, 6.643], [2.527, 5.765, 10.574], [0.001, 13.975, 1.992], [3.356, 3.77, 6.143], [10.903, 4.136, 12.764], [0.456, 8.629, 10.726], [3.778, 2.844, 8.265], [6.759, 10.112, 12.634], [11.337, 12.086, 6.989], [0.41, 8.849, 2.237], [5.146, 6.306, 13.007], [9.143, 3.159, 1.478], [8.717, 3.492, 12.404], [11.128, 0.084, 0.194], [12.025, 0.19, 4.998], [0.271, 12.048, 4.772], [1.749, 5.768, 3.639], [12.493, 3.87, 4.098], [0.251, 5.287, 6.829], [4.231, 10.103, 0.941], [5.794, 13.564, 12.998], [4.43, 10.079, 10.249], [11.417, 2.673, 7.463], [0.659, 6.283, 13.52], [0.464, 2.985, 9.674], [4.252, 4.79, 1.925], [8.274, 0.463, 8.296], [8.813, 9.416, 13.492], [9.452, 1.542, 3.144], [14.243, 2.744, 11.929], [10.804, 7.722, 10.648], [5.852, 11.812, 3.817], [0.997, 10.887, 13.985], [0.055, 0.887, 8.722], [1.653, 11.951, 8.359], [2.068, 13.93, 12.217], [7.389, 10.467, 8.518], [1.225, 3.028, 1.265], [9.339, 7.371, 12.465], [12.28, 6.422, 1.051], [6.707, 1.339, 9.818], [9.48, 7.535, 8.719], [5.783, 2.617, 14.071], [10.503, 4.94, 4.769]]}}, "run_times": ["melt and quench on a learned NEP in LAMMPS, and an anneal on PET-MAD-S 1.6, 6 runs (100 atoms): 706 to 1,619 s each on 4 vCPUs (AMD EPYC, Intel Xeon).", "r²SCAN+rVV10 relaxation in VASP, 6 runs (100 atoms): 353 to 1,552 s each on 16 vCPUs (AMD EPYC, Intel Xeon).", "r²SCAN response to a field in VASP, with no result: 131 s on 16 vCPUs (AMD EPYC).", "r²SCAN+rVV10 elastic constants in VASP, 6 runs (100 atoms): 645 to 2,180 s each on 16 vCPUs (AMD EPYC, Intel Xeon).", "HSE06 levels in VASP, 4 runs (100 atoms): 149 to 253 s each on 16 vCPUs (AMD EPYC).", "r²SCAN optical spectrum in VASP, 4 runs (100 atoms): 424 to 625 s each on 16 vCPUs (AMD EPYC, Intel Xeon).", "r²SCAN response to a field in VASP, 3 runs (100 atoms): 1,269 to 2,704 s each on 16 vCPUs (AMD EPYC, Intel Xeon).", "r²SCAN+rVV10 force constants in VASP, 3 runs (100 atoms): 632 to 756 s each on 16 vCPUs (AMD EPYC)."]}